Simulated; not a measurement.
{"formula": "Fe3CoGa", "space_group": "Cm", "property": "plasma frequency and Fermi velocity", "method": {"name": "r²SCAN", "program": "The DFT code and BoltzTraP2 26.3.1", "known_error": "In our tests on 28 metals, its plasma frequencies missed the measured ones by 13% in the median and were mostly too high, most of all in the magnets Fe and FeSn, at 1.7 and 2.6 times the measured."}, "notes": ["BoltzTraP2 interpolated the bands from 10630 irreducible k-points. The sums over the Fermi surface are at 300 K, without spin–orbit coupling. The plasma frequency is Drude's, unscreened. All electrons are taken to have one mean free path λ, which isn't calculated. Correlations that make electrons heavier are left out.", "These are the figures of the magnetic order that is given, and can change much with that order.", "The remaining notes are on the crystal's structure and ground state.", "r²SCAN puts the magnetic metals Cr, Fe and Co too low in energy beside many of their compounds, so one that has been made can seem unstable, most of all where that element is among its competing phases.", "r²SCAN can give a metal moments that are too large, or that the real one lacks, and can choose the wrong order."], "structure": {"cell": {"a": 11.75, "b": 4.123, "c": 5.017, "beta": 100.32}, "sites": [["Fe", "2a", 0, 0, 0], ["Fe", "2a", 0.0096, 0, 0.5051], ["Fe", "2a", 0.2008, 0, 0.3994], ["Fe", "2a", 0.2046, 0, 0.9035], ["Fe", "2a", 0.4072, 0, 0.7891], ["Fe", "2a", 0.6092, 0, 0.1962], ["Co", "2a", 0.5982, 0, 0.6956], ["Co", "2a", 0.8002, 0, 0.0941], ["Ga", "2a", 0.4038, 0, 0.2786], ["Ga", "2a", 0.7993, 0, 0.6061]], "relaxed_in": "r²SCAN", "starting_structure": "a calculated one from the Alexandria database"}, "values": {"plasma_frequency_eV": 5.3, "rms_fermi_velocity_1e5_m_per_s": 5.43, "resistivity_times_mean_free_path_1e-16_ohm_m2": 12.4, "lowest_plasma_frequency_eV": 4.97, "highest_plasma_frequency_eV": 5.65, "resistivity_times_mean_free_path_along_best_axis_1e-16_ohm_m2": 11.0, "resistivity_times_mean_free_path_along_worst_axis_1e-16_ohm_m2": 13.8, "spin_polarisation_of_current_percent": 86}, "ground_state": {"method": "r²SCAN", "program": "dft", "energy_above_hull_meV_per_atom": 57, "magnetic_order": "ferromagnetic"}, "notes_on_the_results": {"notes": ["The plasma frequency is 5.65 eV along b, 5.26 at 23° from [101] and 4.97 at 21° from [10−1], with a root mean square of 5.30.", "The resistivity times λ is 11.0 × 10⁻¹⁶ Ω m² along b, 12.7 at 30° from the normal to the ab plane and 13.8 at 8° from [10−1], with a harmonic mean of 12.4.", "The mean plasma frequency is 5.11 eV for the majority spin and 1.40 eV for the minority spin, which add in squares. In these sums the two spins have 0.16 and 0.28 states per eV and atom, with root-mean-square velocities of 8.65 and 1.80 × 10⁵ m/s. With one relaxation time, the current's spin polarisation is 86%, in favour of the majority spin."]}, "run_times": {"this_property": ["r²SCAN single point with band energies, 44 runs (10 atoms, 800 k-points, spin-polarised): from 49 s (bands at 320 k-points) to 2.3 min (bands at 425 k-points) on 16 vCPUs (AMD EPYC), summing to 56 min.", "BoltzTraP2, band interpolation and Boltzmann transport, 3 runs (10 atoms, 13 bands): from 27 s (189 irreducible k-points) to 42 s (531 irreducible k-points) on 4 vCPUs (AMD EPYC), summing to 1.7 min.", "BoltzTraP2, band interpolation and Boltzmann transport, 2 runs (10 atoms, 13 bands): 70 s (3,757 irreducible k-points) and 6.9 min (10,630 irreducible k-points) on 32 vCPUs (AMD EPYC).", "Together these used 19 vCPU-hours."]}}